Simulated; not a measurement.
{"formula": "La2Al2Si", "space_group": "Cmcm", "property": "Bader charges", "method": {"name": "r²SCAN, with Bader's analysis of the density", "program": "our DFT code", "known_error": "In our tests on over 100 crystals, our DFT code's and VASP's mean charges of an element differed by 0.01 e in the median, and by about 0.3 e at most, in perchlorates, where our DFT code's match a calculation with all the electrons."}, "notes": ["Sites are numbered by element in the order of the structure's list, and are given only where an element's atoms differ by 0.05 e or more.", "A Bader charge is not an oxidation state: in a salt it's usually smaller, and in an alloy it also counts how the atoms share the space.", "Our own script averages the atoms' charges, and gives any maximum of the density on a bond between two like atoms of a non-metal or metalloid to those atoms.", "Electrons between the atoms, as in an electride, count as an atom's unless the density has a maximum there.", "The remaining notes are on the crystal's structure and ground state.", "r²SCAN can give a metal moments that are too large, or that the real one lacks, and can choose the wrong order."], "caution": "The crystal's structure or ground state is in some doubt; see the notes after the results.", "structure": {"cell": {"a": 4.138, "b": 27.021, "c": 4.576}, "sites": [["La", "4c", 0, 0.0754, 0.25], ["La", "4c", 0, 0.7055, 0.25], ["Al", "4c", 0, 0.3805, 0.25], ["Al", "4c", 0, 0.4764, 0.25], ["Si", "4c", 0, 0.8276, 0.25]], "relaxed_in": "r²SCAN", "starting_structure": "a calculated one, made by putting other elements into a structure from the Materials Project or the Crystallography Open Database and relaxing it with the learned potential PET-OMat"}, "values": {"mean_charges_e": {"La": 1.28, "Al": -0.18, "Si": -2.2}, "charges_of_unlike_sites_e": {"La1": 1.32, "La2": 1.24, "Al1": 0.22, "Al2": -0.58}, "mean_basin_volumes_Å3": {"La": 25.4, "Al": 21.7, "Si": 33.7}}, "ground_state": {"method": "r²SCAN", "program": "our DFT code", "energy_above_hull_meV_per_atom": 3, "magnetic_order": "ferromagnetic", "kind_of_order_is_decided_in_this_method": false}, "notes_on_the_results": {"notes": ["The remaining notes are on the crystal's structure and ground state.", "The magnetic order is undecided, since the lowest states are too close to rank with confidence."]}, "run_times": {"this_property": ["Our DFT code, r²SCAN single point with Bader charges (10 atoms, 432 k-points, spin-polarised): 46 s on 16 vCPUs (AMD EPYC)."]}}